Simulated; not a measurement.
{"formula": "Au5Zn4In", "space_group": "P4/mmm", "property": "relaxed structure and formation energy", "method": {"name": "r²SCAN", "program": "dft", "known_error": "On alloys and other crystals with few anions or none in our tests, it missed measured formation enthalpies by 0.05 eV per atom and volumes by 1.5% on average. Its competing phases and elements may have used any of our builds. Put on one zero, their energies agreed within 0.13 meV per atom in nine of ten, but about one magnetic run in fifty ended in another state."}, "notes": ["A learned potential took the relaxation's first steps, and DFT finished it. No distortion of lower symmetry was looked for, except any that an order of spins or orbitals brings, so the crystal may be unstable against one.", "The values with spin–orbit coupling rest on a further run, with no atom moved. All the others leave it out.", "The hull is built from a list of measured and predicted phases of these elements, in the same method. Most of those were relaxed by a learned potential and then loosely by DFT, which in a few left the potential's cell as it was.", "In our tests the cohesive energies of 22 transition metals missed by 0.4 eV per atom on average, and a compound carries its elements' errors in proportion.", "The states at the Fermi level are averaged over about 0.1 eV.", "A label such as Au1 counts that element's sites, in the structure's order.", "The formation energy is relative to fcc Au, hcp Zn and tetragonal In.", "Our list of phases has no other structure of this formula, so none was compared."], "values": {"formation_energy_eV_per_atom": -0.196, "energy_above_hull_meV_per_atom": 45, "cohesive_energy_eV_per_atom": 2.74, "band_gap_eV": 0.0, "states_at_fermi_level_per_eV_per_atom": 0.23, "unenhanced_sommerfeld_coefficient_mJ_per_K2_per_mol_of_atoms": 0.55, "density_g_per_cm3": 13.68, "volume_Å3_per_atom": 16.53, "magnetic_order": "none", "formation_energy_with_spin_orbit_eV_per_atom": -0.2, "band_gap_with_spin_orbit_eV": 0.0, "states_at_fermi_level_with_spin_orbit_per_eV_per_atom": 0.24, "dimensions_of_bonding": 3, "is_polar": false, "nearest_neighbours_Å": {"Au–Zn": 2.73, "Au–In": 2.99}, "neighbours": {"Au1": "8 Zn at 2.73 Å and 6 Au (2 at 3.02 and 4 at 3.23 Å)", "Au2": "8 Zn (4 at 2.73 and 4 at 2.74 Å) and 2 Au at 2.99 and 3.02 Å", "Au3": "4 Zn at 2.73 Å, 5 Au (1 at 2.99 and 4 at 3.23 Å) and 4 In at 2.99 Å", "Zn1": "8 Au (4 at 2.73 and 4 at 2.74 Å) and 6 Zn (1 at 3.00, 1 at 3.01 and 4 at 3.23 Å)", "Zn2": "8 Au at 2.73 Å and 1 Zn at 3.00 Å", "In": "8 Au at 2.99 Å and 4 In at 3.23 Å"}, "shortest_distances_of_other_pairs_Å": {"Zn–In": 3.43}, "lowest_mixture_of_other_formulas": [{"formula": "AuZn", "space_group": "P2_13", "share_of_atoms": 0.8, "formation_energy_eV_per_atom": -0.232, "structure_is_by_analogy": true}, {"formula": "AuIn", "space_group": "Cmcm", "share_of_atoms": 0.2, "formation_energy_eV_per_atom": -0.28, "structure_is_from": "our own calculations"}], "energy_above_that_mixture_meV_per_atom": 45}, "structure": {"cell": {"a": 3.227, "c": 15.867}, "sites": [["Au", "1a", 0, 0, 0], ["Au", "2g", 0, 0, 0.19], ["Au", "2g", 0, 0, 0.3782], ["Zn", "2h", 0.5, 0.5, 0.0948], ["Zn", "2h", 0.5, 0.5, 0.284], ["In", "1d", 0.5, 0.5, 0.5]], "relaxed_in": "r²SCAN", "before_relaxation": {"source": "a calculated one from the Alexandria database", "space_group": "P4/mmm", "cell": {"a": 3.231, "c": 16.425}, "sites": [["Au", "1a", 0, 0, 0], ["Au", "2g", 0, 0, 0.1895], ["Au", "2g", 0, 0, 0.3782], ["Zn", "2h", 0.5, 0.5, 0.0946], ["Zn", "2h", 0.5, 0.5, 0.2839], ["In", "1d", 0.5, 0.5, 0.5]]}}, "notes_on_the_results": {"notes": ["The AuZn in the mixture lies 10 meV per atom below a measured form, which is in space group Pm-3m (COD 1510322).", "No lower state came from starting with parallel spins."]}, "run_times": {"relaxation_and_ground_state": ["The learned potential PET-MAD, first guess at the structure, which DFT may not use (10 atoms): 12 s on 4 vCPUs (AMD EPYC).", "r²SCAN single point, 5 runs (10 atoms): from 10 s (256 k-points, light settings) to 17 s (512 k-points) on 4 vCPUs (AMD EPYC), summing to 67 s.", "r²SCAN relaxation, 2 runs (10 atoms): 9 s (256 k-points, 4 steps) and 16 s (512 k-points, 7 steps) on 16 vCPUs (AMD EPYC).", "r²SCAN single point with band energies (10 atoms, 288 k-points, bands at 145 k-points): 11 s on 16 vCPUs (AMD EPYC).", "r²SCAN single point with density of states (10 atoms, 162 k-points, 1,296-point k-mesh for the density of states): 16 s on 4 vCPUs (AMD EPYC).", "r²SCAN+SOC single point with density of states (10 atoms, 162 k-points, 1,296-point k-mesh for the density of states): 33 s on 16 vCPUs (AMD EPYC).", "Together these used 25 vCPU-minutes."]}}